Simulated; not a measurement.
{"formula": "Fe3Pt4Cu", "space_group": "P4/mmm", "property": "magnetic ground state among collinear orders", "method": {"name": "r²SCAN", "program": "dft", "known_error": "On metals of V to Ni other than oxides and halides in our tests, it told rightly whether a magnet has a net moment or is an antiferromagnet in 82 of 96, made strong magnets' net moments 14% too large on average, and gave moments to 13 of 22 that have no magnetic order. Its competing phases and elements may have used any of our builds. Put on one zero, their energies agreed within 0.13 meV per atom in nine of ten, but about one magnetic run in fifty ended in another state."}, "notes": ["The moments are spins alone, and a site's is that within a sphere whose radius is about 0.4 of its atom's shortest bond.", "A label such as Fe1 counts that element's sites, in the structure's order.", "The values with spin–orbit coupling rest on a further run, with no atom moved and the spins started along c. All the others leave it out.", "Moments that are too large can reverse the polarisation's sign, as they do in iron.", "r²SCAN puts the magnetic metals Cr, Fe and Co too low in energy beside many of their compounds, so one that has been made can seem unstable, most of all where that element is among its competing phases.", "In our tests r²SCAN made most magnetic metals' net moments too large, a few by over half. A weak moment can be several times too large, and even a large one may not be real."], "caution": "Some of these results are doubtful; see the notes after them.", "values": {"magnetic_order": "ferromagnetic", "kind_of_order_is_decided_in_this_method": true, "net_moment_μB_per_formula_unit": 10.93, "magnetisation_T": 1.15, "site_moments_μB": {"Fe1": 3.3, "Fe2": 3.31, "Pt1": 0.42, "Pt2": 0.27}, "spin_polarisation_at_fermi_level_percent": -50, "with_spin_orbit": {"sizes_of_spin_moments_μB": {"Fe": 3.3, "Pt": {"from": 0.26, "to": 0.41}}, "net_spin_moment_μB_per_formula_unit": 10.86}, "without_it_on_the_same_k_points": {"sizes_of_spin_moments_μB": {"Fe": 3.32, "Pt": {"from": 0.27, "to": 0.43}}, "net_spin_moment_μB_per_formula_unit": 10.99}, "list_of_orders": [{"order": "parallel spins", "energy_meV_per_magnetic_atom": 0}, {"order": "spins opposed in none of the Fe1–Fe1 pairs at 2.74 Å, none of the Fe1–Fe2 pairs at 3.71 Å and all of the Fe2–Fe2 pairs at 7.23 Å", "energy_meV_per_magnetic_atom": 9.0}, {"order": "spins opposed in none of the Fe1–Fe1 pairs at 2.74 Å, all of the Fe1–Fe2 pairs at 3.71 Å and none of the Fe2–Fe2 pairs at 7.23 Å", "energy_meV_per_magnetic_atom": 12.0}, {"order": "spins opposed in all of the Fe1–Fe1 pairs at 2.74 Å, all of the Fe1–Fe2 pairs at 3.71 Å and none of the Fe2–Fe2 pairs at 7.23 Å", "energy_meV_per_magnetic_atom": 66}]}, "structure": {"cell": {"a": 2.745, "c": 14.645}, "sites": [["Fe", "1a", 0, 0, 0], ["Fe", "2g", 0, 0, 0.253], ["Pt", "2h", 0.5, 0.5, 0.1261], ["Pt", "2h", 0.5, 0.5, 0.3762], ["Cu", "1b", 0, 0, 0.5]], "relaxed_in": "r²SCAN", "starting_structure": "a calculated one, made by putting other elements into a structure from the Materials Project or the Crystallography Open Database and relaxing it with the learned potential PET-OMat"}, "ground_state": {"method": "r²SCAN", "program": "dft", "energy_above_hull_meV_per_atom": 22}, "notes_on_the_results": {"notes": ["By their coarse meshes of k-points, the list's energies can be several meV off.", "The polarisation is averaged over about 0.1 eV, and is negative since it favours the minority spin.", "This is the lowest state found from 15 collinear starts. The list's distances and energies, per Fe, are from rougher runs with fewer k-points, on the structure relaxed from parallel spins. With the full k-points, and relaxed only where that promised a gain, the best other state lies 6.4 meV per Fe higher. The list leaves out further states, from +15.9 up."]}}